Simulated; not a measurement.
{"formula": "GeSi", "space_group": "F-43m", "property": "point defect", "of": {"defect": "Ir on Ge's site"}, "method": {"name": "HSE06 supercell at one k-point, with the atoms relaxed from where r²SCAN left them after a search in PBEsol, and corrected for its size, with r²SCAN's changes of energy in a larger supercell of 256 atoms", "program": "VASP 6.6.1, with our DFT code for the band gap and the permittivities, our DFT code for the step to the valence-band top, and pydefect 0.10.1 for the correction", "known_error": "Twelve levels of V to Ni in five semiconductors, none an oxide or halide, lay 0.2 eV too near the valence band on average and up to 0.75; those tests had no larger supercell, no relaxation in the hybrid and no 4d or 5d guest. This method failed a later check on impurities of many sorts, though it would have passed without the cases in Ge. It missed 11 of 52 measured levels, and we allowed at most a fifth. With each missed one put at a band edge, it was off by 17% of the gap on average, and a guess of mid-gap by 24%. That leaves out 54 more, which it hadn't settled or hadn't been run for. Of the 33 in hosts other than Ge it missed 2, and was off by 9%, against that guess's 24%. Any check of this hybrid's levels against measurement, here or in the notes, used r²SCAN's step from the supercell's highest filled level to the valence-band top. None was repeated with the hybrid's own step, which is used here. That step is calculated in our DFT code, and is taken to be the same in VASP. None of our checks against measurement used the larger supercell that is used here, or its k-point."}, "notes": ["Where Ir has a partly filled d or f shell, its levels are less sure, since its starting structures and spins come from semilocal functionals, and a hybrid too can misplace such a shell.", "Spin–orbit coupling is left out, though it is strong in the 5d shell of Ir, so any level or spin that involves that shell is less sure."], "caution": "Some of these results are doubtful; see the notes after them.", "values": {"host_band_gap_eV": 1.1, "stable_charges": [1, 0, -1], "transition_levels": [{"charges": "+1/0", "above_valence_band_eV": 0.49, "below_conduction_band_eV": 0.61}, {"charges": "0/-1", "above_valence_band_eV": 0.7, "below_conduction_band_eV": 0.4}]}, "structure": {"cell": {"a": 5.545}, "sites": [["Ge", "4a", 0, 0, 0], ["Si", "4c", 0.25, 0.25, 0.25]], "relaxed_in": "r²SCAN", "starting_structure": "a calculated one from the Materials Project"}, "ground_state": {"method": "r²SCAN", "program": "our DFT code", "energy_above_hull_meV_per_atom": 13, "magnetic_order": "none"}, "notes_on_the_results": {"notes": ["Charges from +1 to −3 were calculated, in a supercell of 54 atoms whose images lie 11.8 Å apart. There, at one mean-value k-point, away from Γ, VASP relaxed 17 defect structures with PBEsol, and then, with r²SCAN, the best at each charge that the defect held. A relaxation stops, often at its first step in the second functional, once it is predicted to gain under 4 meV more in the first or 8 meV in the second, and that gain is counted. One that runs out of steps may have up to 50 meV left. The size correction (after Kumagai and Oba) uses a static permittivity of 13.0.", "VASP then relaxed the perfect cell and five of the defect's structures in HSE06, on the same lattice. The perfect cell's atoms hardly moved. The valence-band top is the perfect cell's highest level, moved by HSE06's own step from its k-point to the true top, and the gap of 1.1 eV is HSE06's by our DFT code. The step from the perfect cell's highest filled level to the valence-band top is 0.26 eV, by two HSE06 runs in our DFT code on r²SCAN's structures: the perfect supercell at its one k-point, and the crystal's own cell on a k-mesh. Having only one k-point shifts that level, usually downwards through the exact exchange, and counting the step from it cancels that error.", "With r²SCAN, VASP also relaxed the states that come within 1 eV of being stable in a larger supercell, of 256 atoms whose images lie 19.2 Å apart, and corrected them likewise. That changed their energies by −0.22 eV at +1, +0.20 eV at 0, +0.52 eV at −1, +0.48 eV at −2 and +0.37 eV at −3. That cell is body-centred cubic, and its one k-point, the zone's corner P, at (¼, ¼, ¼), keeps the whole symmetry of a tetrahedral site. The first cell's k-point doesn't, and so it splits degenerate levels, and can lower a defect's energy and distort it falsely. So a distortion that is described here may be partly or wholly false. HSE06 wasn't run in that cell, and its energies at those charges are given the same changes. A still larger cell might move a level by up to as much again, either way.", "At so high a charge as −3, the larger supercell isn't known to be more accurate than the first, so what rests on its change there is less sure.", "As the Fermi level rises through the gap, the defect's charge goes from +1 to 0, then −1. (+1/0) lies 0.49 eV above the valence-band top and 0.61 eV below the conduction-band bottom. (0/−1) lies 0.70 eV above the valence-band top and 0.40 eV below the conduction-band bottom.", "At a charge of −1, it has 4 Si at 2.29 Å, where Ge had 4 Si at 2.40 Å, and lies 0.3 Å off the site. At a charge of 0, with one unpaired electron and 43% of the atoms' spin on one Ir, it has 4 Si at 2.32 Å, where Ge had 4 Si at 2.40 Å. At a charge of +1, it has 4 Si at 2.34 Å, where Ge had 4 Si at 2.40 Å.", "The defect's own relaxation in HSE06 gained 0.00 eV at +1, 0.00 eV at 0, 0.01 eV at −1, 0.00 eV at −2 and 0.01 eV at −3.", "No figures are given for its capture of an electron at a charge of +1, since the atoms' relaxation between the two charges was calculated only in the first supercell, whose k-point can distort them falsely.", "At a charge of −1 the larger supercell changed the energy by far more than is usual, which may come from the first cell's k-point or from a change of structure, so the energies and levels there are less sure. Only the nearest neighbours are listed, so longer bonds may be left out.", "The charge 0 is stable by only 0.10 eV, which is within this method's error, so it may not be stable at all.", "Another form of this crystal is 5 meV per atom lower, so this one may be unstable to a distortion that this supercell can't hold.", "The remaining notes are on the crystal's structure and ground state.", "At its size, the gap in r²SCAN is typically 20 to 40% too narrow, by our tests, and can be under half the real one."]}, "run_times": {"this_property": ["Our DFT code, r²SCAN single point (2 atoms, 6×6×6 k-mesh): 2 s on 4 vCPUs (AMD EPYC 9R05).", "Our DFT code, HSE06 single point with band energies (2 atoms, 7×7×7 k-mesh, bands at 3 k-points): 6 s on 16 vCPUs (AMD EPYC).", "Our DFT code, r²SCAN single point with band energies (2 atoms, 432 k-points, bands at 4 k-points): 3 s on 4 vCPUs (Intel Xeon 6975P-C).", "Our DFT code, r²SCAN DFPT Γ-point phonons, permittivity and Born charges with their ground state (2 atoms, 7×7×7 k-mesh, 10×10×10 k-mesh for the density and further k-points of its own for the field's response): 12 s on 4 vCPUs (Intel Xeon 6975P-C).", "pydefect, finite-size charge corrections, 28 runs: 1 to 6 s each on 4 vCPUs (AMD EPYC), summing to 83 s.", "Our DFT code, HSE06 single point of the perfect supercell for the step to the valence-band top (54 atoms, 1 k-point): 18 s on 16 vCPUs (Intel Xeon).", "Our DFT code, HSE06 single point with band edges for the step to the valence-band top (2 atoms, 576 k-points): 9 s on 16 vCPUs (Intel Xeon).", "Its runs, timed or not, include those on the perfect crystal, and the semilocal search for the defect's structures."]}}